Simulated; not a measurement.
{"formula": "Sr3PdPt8", "space_group": "R-3m", "property": "orbital make-up of the electronic states", "method": {"name": "r²SCAN, with Löwdin's projections of the states", "program": "our DFT code", "known_error": "In our tests on 61 crystals, our DFT code and VASP agreed within 0.05 eV on a centre and 1 point on a share nine times in ten, but another choice of orbitals often changes a share by 10 to 60% of itself, and typically moves a centre by 0.1 eV, or by 0.3 for an early metal's d and 0.7 for a metal's p."}, "notes": ["Our DFT code projects the states on free atoms' orbitals, made orthogonal by Löwdin's method, and our own script averages over energy, so counts and shares are approximate.", "A shell's centre is the mean energy of the middle 80% of its filled states, over all its element's atoms, and its marks are the means around their 10% and 90% points. Its count includes its share of the bonds, so a formally empty shell has one too.", "Energies are from the Fermi level, and states are counted down to −12 eV. A shell may have gaps between its marks, so its centre is a mean and needn't be a level. Weight in a distant band can pull a mark far out, and the centre too.", "Densities of states are of both spins, and are converged to about 5%, except beside narrow peaks and in dips. Those at the Fermi level are averaged over about 0.1 eV, so beside a steep edge they take in its tail.", "The rest of the states lies in shells that aren't named, such as most elements' outer s, or in no orbital, as between the atoms. Most metals' empty p shells aren't projected on, so their neighbours' counts and shares take in part of that weight.", "The empty d shell of Sr is projected on for the shares, and not for the counts.", "The d shell of Sr is wide enough to take in part of the neighbours' states, so its weight at the Fermi level can be too high.", "These states are calculated without spin–orbit coupling, which would split Pt 5d."], "values": {"filled_shells": {"Pd 4d": {"electrons_per_atom": 9.4, "centre_eV": -2.88, "lower_mark_eV": -4.6, "upper_mark_eV": -1.3}, "Pt 5d": {"electrons_per_atom": 9.1, "centre_eV": -3.12, "lower_mark_eV": -5.3, "upper_mark_eV": -1.1}}, "states_at_the_fermi_level_per_eV_per_atom": 0.6, "mean_states_per_eV_per_atom_in_ranges_from_the_fermi_level": {"−1.5 to 0 eV": 0.9, "−0.3 to 0 eV": 0.5, "0 to 0.3 eV": 0.74, "0 to 1.5 eV": 0.41}, "shares_at_the_fermi_level_percent": {"Pt 5d": 77, "Sr 4d": 5, "Pd 4d": 5, "the rest": 13}, "states_at_the_fermi_level_per_eV_per_atom_of_its_element": {"Sr 4d": 0.12, "Pd 4d": 0.36, "Pt 5d": 0.69}}, "structure": {"cell": {"a": 5.484, "c": 26.683}, "sites": [["Sr", "3a", 0, 0, 0], ["Sr", "6c", 0, 0, 0.1404], ["Pd", "3b", 0, 0, 0.5], ["Pt", "6c", 0, 0, 0.3324], ["Pt", "18h", 0.1658, 0.8342, 0.2512]], "relaxed_in": "r²SCAN", "starting_structure": "a calculated one from the Open Quantum Materials Database"}, "ground_state": {"method": "r²SCAN", "program": "our DFT code", "energy_above_hull_meV_per_atom": 37, "magnetic_order": "none"}, "notes_on_the_results": {"notes": ["Within 1.5 eV of the Fermi level the density of states, per eV and atom and averaged over about 0.1 eV, is highest (1.65) at the lower end of that range. Within 1.5 eV of the Fermi level it is lowest (0.21) at +1.05 eV."]}, "run_times": {"this_property": ["Our DFT code, r²SCAN single point with density of states, 2 runs (12 atoms, 8×8×8 k-mesh, 14×14×14 k-mesh for the density of states): 45 to 54 s each on 16 vCPUs (AMD EPYC).", "Of these, the runs added for the analysis of the shells (methods run: r²SCAN) used 12 vCPU-minutes.", "Of these, the runs added for the analysis of the Fermi level (methods run: r²SCAN) used 14 vCPU-minutes.", "A calculation may also rest on runs that weren't added for it."]}}